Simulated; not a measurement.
{"formula": "Cu3SiO4", "space_group": "I-42m", "property": "effective masses", "method": {"name": "HSE06 without spin–orbit coupling or phonons, as the bare bands' conductivity masses, averaged over each edge's carriers at 300 K", "program": "dft"}, "notes": ["Coordinates of k are in the reciprocal axes of the conventional cell.", "The remaining notes are on the crystal's structure and ground state.", "r²SCAN binds monovalent Cu in oxides too weakly against divalent Cu and the metal, by about 0.1 eV for each Cu atom in our test against measurement. So it makes Cu₂O unstable against CuO and Cu, though the real one is stable.", "Without a U, r²SCAN can turn an insulating oxide or halide with moments into a metal.", "r²SCAN can give a metal moments that are too large, or that the real one lacks, and can choose the wrong order."], "caution": "Some of these results are doubtful; see the notes after them.", "values": {"electron_mass_mₑ": 2.4, "electron_mass_in_the_lightest_direction_mₑ": 1.8, "electron_mass_in_the_heaviest_direction_mₑ": 7.8, "electron_density_of_states_mass_mₑ": 2.6, "effective_density_of_conduction_states_at_300_K_per_cm3": 1.1e+20, "hole_mass_mₑ": 6.6, "hole_mass_in_the_lightest_direction_mₑ": 5.7, "hole_mass_in_the_heaviest_direction_mₑ": 9.6, "hole_density_of_states_mass_mₑ": 8.8, "effective_density_of_valence_states_at_300_K_per_cm3": 6.6e+20}, "structure": {"cell": {"a": 4.441, "c": 8.912}, "sites": [["Cu", "2a", 0, 0, 0], ["Cu", "4d", 0, 0.5, 0.25], ["Si", "2b", 0, 0, 0.5], ["O", "8i", 0.2137, 0.2137, 0.3947]], "relaxed_in": "r²SCAN", "starting_structure": "a calculated one from the Open Quantum Materials Database"}, "ground_state": {"method": "r²SCAN", "program": "dft", "energy_above_hull_meV_per_atom": 144, "magnetic_order": "ferromagnetic", "kind_of_order_is_decided_in_this_method": false}, "notes_on_the_results": {"notes": ["Electrons at 300 K, from the DFT code's levels in HSE06, without spin–orbit coupling, which isn't set up here for magnets. The sums are on a k-mesh of 3,072 points, which is filled where there are carriers. HSE06's levels were found at 137 distinct points, and give a gap of 0.63 eV. Of the electrons, 88% lie in two valleys at the zone-boundary point k = (0.5, 0.5, 0.5) and 12% in one valley at the zone-boundary point k = (0, 0, 1), 0.02 eV further from the gap.", "Over all their valleys, the conductivity mass is 1.79 mₑ in the ab plane and 7.77 along c, with a harmonic mean of 2.41. The density-of-states mass is 2.62 mₑ, and so the complexity factor is 1.1, which is that mass over the conductivity mass's harmonic mean in all three directions, both unrounded, to the power 3/2. Among the calculated states within 0.1 eV of the edge and the valleys within 0.2 eV, the next band of its spin lies at least 2.40 eV higher at the same wavevector.", "HSE06 can misplace one valley against another by 0.1 eV. The assured values, the least that are left with any one moved that far, though none beyond 0.2 eV is moved towards the edge, are 1.21 mₑ for the density-of-states mass and 0.5 for the complexity factor. With such a move either way, of the farther valleys too, or with none, the conductivity mass is estimated at 1.53 to 1.84 mₑ in whichever direction is then lightest, and 3.42 to 9.70 in the heaviest.", "The electrons' edge is of the minority spin. The density-of-states mass is that of one band with both spins which would hold as many carriers. In these bands the largest site moment is 0.64 μB, against r²SCAN's 0.35 μB. The masses are averaged over any magnetic domains, with the moments held in their order, which a real crystal may have lost at 300 K.", "Holes at 300 K, from the DFT code's levels in HSE06, without spin–orbit coupling, which isn't set up here for magnets. The sums are on a k-mesh of 1,728 points, which is filled where there are carriers. HSE06's levels were found at 251 distinct points, and give a gap of 0.63 eV. Of the holes, 48% lie in one valley at Γ and 52% in one valley that takes in the zone-boundary point k = (0.5, 0.5, 0) and the points equivalent to it, 0.01 eV further from the gap.", "Over all their valleys, the conductivity mass is 5.69 mₑ in the ab plane and 9.60 along c, with a harmonic mean of 6.59. The density-of-states mass is 8.85 mₑ, and so the complexity factor is 1.6, which is that mass over the conductivity mass's harmonic mean in all three directions, both unrounded, to the power 3/2. Somewhere among the calculated states within 0.1 eV of the edge and the valleys within 0.2 eV, the band meets the next of its spin.", "HSE06 can misplace one valley against another by 0.1 eV. The assured values, the least that are left with any one moved that far, though none beyond 0.2 eV is moved towards the edge, are 5.53 mₑ for the density-of-states mass and 0.9 for the complexity factor. With such a move either way, of the farther valleys too, or with none, the conductivity mass is estimated at 4.91 to 5.69 mₑ in whichever direction is then lightest, and 6.85 to 61 in the heaviest.", "The holes' edge is of the minority spin. The density-of-states mass is that of one band with both spins which would hold as many carriers. In these bands the largest site moment is 0.64 μB, against r²SCAN's 0.35 μB. The masses are averaged over any magnetic domains, with the moments held in their order, which a real crystal may have lost at 300 K.", "Real carriers in bands so narrow often hop as small polarons, which are left out.", "The remaining notes are on the crystal's structure and ground state.", "The magnetic order is undecided, since the lowest states are too close to rank with confidence.", "The Cu ions lie on a symmetry axis and, by a rough count from the net moment, may have their d level partly filled, and no run started from a Jahn–Teller distortion that alternates from ion to ion. So r²SCAN could have missed a gap that needs such a distortion, or an order of the orbitals or charges."], "on_the_method": {"known_error": "We have no test on magnets or on bands so narrow or on so narrow a gap, and in our tests on 15 crystals without moments and with gaps over 1 eV, HSE06's electron masses were typically 10% from the measured ones, while holes' are less sure."}}, "run_times": {"this_property": ["HSE06 single point with band energies, 33 runs (8 atoms, 6×6×6 k-mesh, spin-polarised): from 2.6 min (bands at 4 k-points) to 8.3 min (bands at 18 k-points) on 16 vCPUs, summing to 2.9 h.", "PBEsol+U single point, 2 runs (8 atoms, 32 k-points, spin-polarised): 4 to 5 s each on 4 vCPUs (AMD EPYC).", "PBEsol+U search for the lowest filling of the orbitals (8 atoms, 32 k-points, spin-polarised, light settings): 6 s on 4 vCPUs (AMD EPYC).", "Together these used 46 vCPU-hours."]}}